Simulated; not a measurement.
{"formula": "ScPtGaSi", "space_group": "C2/m", "property": "Bader charges", "method": {"name": "r²SCAN, with Bader's analysis of the density", "program": "our DFT code", "known_error": "In our tests on over 100 crystals, our DFT code's and VASP's mean charges of an element differed by 0.01 e in the median, and by about 0.3 e at most, in perchlorates, where our DFT code's match a calculation with all the electrons."}, "notes": ["A Bader charge is not an oxidation state: in a salt it's usually smaller, and in an alloy it also counts how the atoms share the space.", "Our own script averages the atoms' charges, and gives any maximum of the density on a bond between two like atoms of a non-metal or metalloid to those atoms.", "Electrons between the atoms, as in an electride, count as an atom's unless the density has a maximum there.", "The values leave out spin–orbit coupling."], "values": {"mean_charges_e": {"Sc": 1.58, "Pt": -1.79, "Ga": 0.04, "Si": 0.16}, "mean_basin_volumes_Å3": {"Sc": 11.0, "Pt": 23.3, "Ga": 15.9, "Si": 14.6}}, "structure": {"cell": {"a": 9.676, "b": 4.159, "c": 6.443, "beta": 91.68}, "sites": [["Sc", "4i", 0.0798, 0, 0.2558], ["Pt", "4i", 0.2062, 0, 0.7273], ["Ga", "4i", 0.3718, 0, 0.0462], ["Si", "4i", 0.3789, 0, 0.4488]], "relaxed_in": "r²SCAN", "starting_structure": "a calculated one from the Open Quantum Materials Database"}, "ground_state": {"method": "r²SCAN", "program": "our DFT code", "energy_above_hull_meV_per_atom": 43, "magnetic_order": "none"}, "run_times": {"this_property": ["Our DFT code, r²SCAN single point with Bader charges (8 atoms, 750 k-points): 13 s on 16 vCPUs (AMD EPYC)."]}}